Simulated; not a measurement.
{"defect": "interstitial H", "place": "1.1 Å into the amorphous Si₃N₄ from interface 2, amorphous Si₃N₄ over amorphous Al₂O₃", "stack": "amorphous Al₂O₃ on amorphous Si₃N₄", "series": ["interstitial H in a stack of amorphous Al₂O₃ on amorphous Si₃N₄, by its depth at interface 2, amorphous Si₃N₄ over amorphous Al₂O₃"], "model": "The clean cell has 256 atoms and is 11.0 × 11.0 Å in the plane. It repeats 12 Å of amorphous Si₃N₄ and 11 Å of amorphous Al₂O₃, with no vacuum. The periodic stack has 12 Å of amorphous Si₃N₄ and 11 Å of amorphous Al₂O₃, with two abrupt interfaces and no hydrogen. Both glasses were melted and quenched together, with walls to keep their atoms from mixing, on the learned potential NEP89, and then annealed on the learned potential PET-MAD, while a restraint kept the layers from polarising along the normal. This one was chosen from 8 that r²SCAN relaxed, by their energies, gaps, built-in fields and odd coordinations. r²SCAN aged it by keeping whichever of 280 local disturbances lowered it, and relaxed its atoms and its period at a fixed area. It keeps a mean in-plane compression of 3 GPa, the interfaces' own included. The disorder of so small a cell leaves a built-in field of about 0.4 V/nm in the amorphous Si₃N₄ and 0.8 V/nm in the amorphous Al₂O₃, in r²SCAN. It is one model of many possible local structures. Its offsets depend much on the model, and shouldn't be taken for a real stack's. It puts Al₂O₃'s conduction edge over 1 eV under Si₃N₄'s, where this study's stacks of each on Si imply about 0.3 eV.", "method": "Plane-wave PAW DFT in our DFT code, with waves that fade out about a cutoff of 510 eV and end at 561, the one k-point (¼, ¼, ¼) and 0.01 eV of Gaussian smearing. The meta-GGA r²SCAN and the screened hybrid HSE06 each relaxed all the atoms, at a fixed lattice. The learned potential PET-MAD, which knows no charge, relaxed 70 starts near this site and proposed 32 forms. Rough neutral single points, and then the relaxed states' orbitals, suggested which charges could be stable with the Fermi level between about -1.6 and 3.4 eV on HSE06's scale below. No charge past ±4 was tried, nor past ±2 in a cell that differs from the clean one only by an O atom or an added H. r²SCAN relaxed the likeliest forms, and some that were built by rule, with the charge +1, 0 or −1. In each charge that it held, it also relaxed any new form among the lowest two that another learned potential found from those forms and 32 or more distortions. That search had two rounds, whose starts and forms are counted together, repeats included. The second had more and other distortions, and handed up to twice as many forms to r²SCAN. HSE06 relaxed the lowest of them and further starts, with the charge +1, 0 or −1. Each charge's lowest state was then solved again, in every functional, with a free spin and a search for lower electronic states. A charge counts only if it stays at the defect. Its periodic images are removed by this study's own solution of Komsa and Pasquarello's model, with a Gaussian charge and a fitted dipole between layers of calculated permittivity, lined up at the far atoms. As a check, HSE06 relaxed each state again in a cell of twice the area, without that search. A layer's band edges are calculated apart, in the same functional on a k-mesh, and lined up by the potential at its inner atoms. They are the bulk material's, and lack a thin layer's confinement, though a monolayer's are those of the lone sheet. A crystal's have r²SCAN's shift from spin–orbit coupling, which nothing else has, and a glass's lie in the tails of its bands. No energy has vibrations or temperature.", "known_errors": "Against 10 measured levels of dangling bonds at Si and SiC under SiO₂, HSE06 was 0.58 eV off on average (28% of the gap). That failed our check, as it did no better between like cases than predicting no change. On Si its +1/0 levels were on average 0.31 eV too low (28%), and its 0/−1 levels 0.13 eV too high (12%). On SiC those of a C adatom over a second-layer C, which may not be the measured centre, were 2.01 eV too high (62%). Against 46 measured levels of main-group defects in bulk crystals, placed in the middle of such stacks' channels, HSE06 gave a value for 43, and was 0.13 eV off on average (7% of the gap). That missed our marks, but beat predicting no change between like cases. Against 24 measured levels of transition metals placed likewise, HSE06 was 0.18 eV off on average (13% of the gap). That passed our check. Against 9 measured levels in insulators, which are less surely assigned, HSE06 gave a value for 7, and was 0.54 eV off on average (8% of the insulator's calculated gap), mostly too low. That missed our marks, but beat predicting no change between like cases. Against 36 measured valence offsets at insulators, HSE06 was 0.73 eV off on average (36% of their size), mostly too low. That missed our marks, but beat predicting no change between like cases. HSE06's isotropic hyperfine couplings were a median of 22% from 9 measured ones. That missed our marks, but beat predicting no change between like cases. This stack's HSE06 barrier for electrons from amorphous Si₃N₄ into amorphous Al₂O₃, as a mean over its interfaces, is 1.60 eV (29% of the latter layer's calculated gap) under the difference of their measured barriers on Si, and has the opposite sign, so which side's band edge is the higher is probably wrong here. At the nitride's K centre (a dangling bond on Si with three N behind it), HSE06 had the neutral's spin on that Si, as measured, at 6 of 6 sites, and the measured negative U at 2 of 6 sites (with no value at 1). The mean of its two levels was 1.22 eV too low (27% of the gap). This is no independent check. A 4×4 k-mesh moved r²SCAN's formation energies of seven defects by up to 0.03 eV (about 1%) in a stack on Si that is 12 Å wide, and a Si vacancy's by 0.18 eV (about 5%) in one of 11 Å. The search for forms had one round unless the method says two, and it can miss a lower one, above all in a glass. After one round, a harder search put some charge over 0.1 eV lower in r²SCAN in 18 of 70 random defects, by 0.55 eV on average (19% of those formation energies) and up to 1.3. After two, a third round did so in 8 of 50 others, by 0.47 eV on average (23% of those formation energies) and up to 1.0. A state with fewer than two unpaired electrons had our DFT code's light search for lower electronic states, and its standard one lowered none of 180 such states. In 139 defects, VASP's r²SCAN levels on the same structures differed by 0.02 eV on average (0.8% of the first layer's HSE06 gap).", "notes": ["In charge +1 it lies 2.2 Å into the amorphous Al₂O₃ from interface 2, amorphous Si₃N₄ over amorphous Al₂O₃.", "In HSE06 the conduction band of amorphous Al₂O₃ reaches into the gap of amorphous Si₃N₄, to 3.30 eV, so a level or a Fermi level over that lies in that band."], "conventions": "Edges, levels and orbitals count from each functional's own valence edge of amorphous Si₃N₄, where that layer comes nearest to the defect. A formation energy has the Fermi level there, and exchanges atoms with H₂ molecules. Atoms keep their numbers in the clean stack. The near atoms' places count from the defect's centre, with z across the layers. Each is at its periodic image nearest that, so a bond may cross the cell's edge. An IAO charge is an atom's charge in our DFT code's intrinsic atomic orbitals. A distortion includes any shift of whole layers against each other, which so small a cell can exaggerate.", "band_edges_eV": {"HSE06": {"amorphous Si₃N₄": {"valence": 0.0, "conduction": 4.44}, "amorphous Al₂O₃": {"valence": -2.14, "conduction": 3.3}}, "HISS": {"amorphous Si₃N₄": {"valence": 0.0, "conduction": 5.27}, "amorphous Al₂O₃": {"valence": -2.35, "conduction": 4.16}}, "TASK": {"amorphous Si₃N₄": {"valence": 0.0, "conduction": 4.51}, "amorphous Al₂O₃": {"valence": -2.09, "conduction": 4.03}}, "r²SCAN": {"amorphous Si₃N₄": {"valence": 0.0, "conduction": 3.55}, "amorphous Al₂O₃": {"valence": -1.92, "conduction": 2.46}}}, "lowest held charges as the Fermi level rises through the gap of amorphous Si₃N₄": {"HSE06": ["+1", "−1"], "HISS": ["+1", "−1"], "TASK": ["+1", "−1"], "r²SCAN": ["+1", "−1"]}, "charge_transition_levels": [{"charges": "+1/0", "eV": {"HSE06": 2.43, "HISS": 3.09, "TASK": 1.58, "r²SCAN": 1.56}, "against amorphous Si₃N₄": {"in the gap": ["HSE06", "HISS", "TASK", "r²SCAN"]}, "in_HSE06": {"both_charges_can_be_the_lowest": false, "mass_weighted_distortion_angstrom_root_u": 7.7, "note": "The two charges differ in their bonds, so the distortion and any relaxation energy include that rebonding, which may have a barrier.", "from the edges of amorphous Si₃N₄, eV": {"over_valence": 2.43, "under_conduction": 2.01}, "from the edges of amorphous Al₂O₃, eV": {"over_valence": 4.57, "under_conduction": 0.87}, "eV in a cell of twice the area": 2.44}}, {"charges": "+1/−1", "eV": {"HSE06": 1.75, "HISS": 2.27, "TASK": 1.1, "r²SCAN": 1.07}, "against amorphous Si₃N₄": {"in the gap": ["HSE06", "HISS", "TASK", "r²SCAN"]}, "in_HSE06": {"both_charges_can_be_the_lowest": true, "mass_weighted_distortion_angstrom_root_u": 7.7, "note": "The two charges differ in their bonds, so the distortion and any relaxation energy include that rebonding, which may have a barrier.", "from the edges of amorphous Si₃N₄, eV": {"over_valence": 1.75, "under_conduction": 2.7}, "from the edges of amorphous Al₂O₃, eV": {"over_valence": 3.89, "under_conduction": 1.55}, "eV in a cell of twice the area": 1.76}}, {"charges": "0/−1", "eV": {"HSE06": 1.06, "HISS": 1.45, "TASK": 0.62, "r²SCAN": 0.59}, "against amorphous Si₃N₄": {"in the gap": ["HSE06", "HISS", "TASK", "r²SCAN"]}, "in_HSE06": {"both_charges_can_be_the_lowest": false, "mass_weighted_distortion_angstrom_root_u": 2.3, "from the edges of amorphous Si₃N₄, eV": {"over_valence": 1.06, "under_conduction": 3.38}, "from the edges of amorphous Al₂O₃, eV": {"over_valence": 3.2, "under_conduction": 2.23}, "at the fixed atoms of charge 0": {"vertical_level_eV": 2.45, "relaxation_energy_eV": 1.38}, "at the fixed atoms of charge −1": {"vertical_level_eV": -0.05, "relaxation_energy_eV": 1.11}, "eV in a cell of twice the area": 1.08}}], "U = E(q+1) + E(q−1) − 2E(q), in eV, by q": {"0": {"HSE06": -1.36, "HISS": -1.64, "TASK": -0.96, "r²SCAN": -0.96}}, "charge_states": [{"charge": "+1", "formation_energy_eV": {"HSE06": -0.9, "HISS": -1.41, "r²SCAN": -0.17}, "in_HSE06": {"net_spin_moment_mu_B": 0, "atoms": [{"atom": "H257", "bonds_angstrom": {"O190": 0.974}, "iao_charge": 0.39}, {"atom": "Al175", "bonds_angstrom": {"O194": 1.85, "O212": 1.857, "N103": 1.895, "O196": 1.925}, "bond_angles_degrees": [81.5, 95.2, 102.4, 109.6, 128.1, 141.1], "iao_charge": 1.31, "iao_charge_in_the_clean_stack": 1.29}, {"atom": "O190", "bonds_angstrom": {"H257": 0.974, "Al131": 1.839, "Al152": 2.064}, "bond_angles_degrees": [100.4, 105.6, 120.0], "iao_charge": -0.74, "iao_charge_in_the_clean_stack": -0.89}], "new_bonds_angstrom": {"O190–H257": 0.97}, "broken_bonds_angstrom": {"Al175–O190": 2.3}, "largest_move_of_a_host_atom_angstrom": {"within 5 Å": 0.25, "beyond": 0.12}, "included_correction_for_periodic_images_eV": 0.13, "near_atoms_angstrom": {"Si45": [-0.4, 1.12, 1.46], "N122": [-1.55, -0.23, 1.29], "N126": [0.63, 1.92, 0.31], "Al175": [-1.03, -1.07, -1.9], "N118": [0.83, 0.25, 2.26], "O212": [-2.14, 0.26, -1.25], "O194": [0.55, -1.96, -1.5], "O190": [-0.23, 1.03, -2.39], "Al131": [0.89, 2.14, -1.45], "N73": [2.5, -1.18, 0.57], "N85": [0.16, -2.57, 1.26], "Si19": [2.4, 0.26, 1.54], "Si24": [-2.9, 0.11, 0.28], "Si9": [-1.17, -1.77, 2.09], "Si27": [-0.26, -3.05, -0.31], "N103": [-1.75, -2.45, -0.82], "H257": [0.15, 1.12, -3.29], "Al152": [-2.23, 1.51, -2.59], "O196": [-0.97, -0.98, -3.82]}}, "change of HSE06's formation energy in a cell of twice the area, eV": 0.01, "higher_forms_without_the_electronic_search": {"r²SCAN": [{"eV_higher": 0.34, "net_spin_moment_mu_B": 0, "new_bonds_angstrom": {"O184–H257": 0.99}}, {"eV_higher": 0.51, "net_spin_moment_mu_B": 0, "new_bonds_angstrom": {"Si27–N114": 2.09, "N122–Al175": 2.21, "Al162–O206": 2.02, "O194–H257": 0.98}, "broken_bonds_angstrom": {"Si27–O194": 3.1, "Al162–O194": 2.45, "Al175–O196": 3.17}}, {"eV_higher": 0.75, "net_spin_moment_mu_B": 0, "new_bonds_angstrom": {"Al162–O206": 1.87, "O211–H257": 0.99}, "broken_bonds_angstrom": {"Al162–O194": 2.59}}, {"eV_higher": 1.04, "net_spin_moment_mu_B": 0, "new_bonds_angstrom": {"Al144–O207": 2.14, "Al160–O218": 2.07, "O196–H257": 0.99}, "broken_bonds_angstrom": {"Al160–O196": 3.03}}, {"eV_higher": 1.27, "net_spin_moment_mu_B": 0, "new_bonds_angstrom": {"Si32–N106": 2.12, "Si45–H257": 1.66, "N111–N126": 1.61, "Al131–O184": 2.0, "Al175–H257": 1.72}, "broken_bonds_angstrom": {"Al175–O196": 2.9}}]}}, {"charge": "0", "formation_energy_eV": {"HSE06": 1.53, "HISS": 1.68, "r²SCAN": 1.39}, "in_HSE06": {"net_spin_moment_mu_B": 1, "atoms": [{"atom": "H257", "bonds_angstrom": {"Al175": 1.64, "Si45": 1.715}, "bond_angles_degrees": [131.8], "iao_charge": -0.27}, {"atom": "N126", "bonds_angstrom": {"Si32": 1.756, "Si45": 1.855, "Al131": 1.92}, "bond_angles_degrees": [111.1, 120.8, 127.6], "iao_charge": -0.87, "iao_charge_in_the_clean_stack": -1.14}, {"atom": "N111", "bonds_angstrom": {"Si32": 1.699, "Si41": 1.73, "Si10": 1.779}, "bond_angles_degrees": [114.0, 118.1, 127.1], "iao_charge": -0.99, "iao_charge_in_the_clean_stack": -1.15}, {"atom": "Al175", "bonds_angstrom": {"H257": 1.64, "O212": 1.849, "O190": 1.886, "O194": 1.95, "N103": 1.953}, "iao_charge": 1.17, "iao_charge_in_the_clean_stack": 1.29}, {"atom": "O196", "bonds_angstrom": {"Al144": 1.766, "Al160": 1.785, "Al170": 1.93}, "bond_angles_degrees": [90.4, 91.8, 111.2], "iao_charge": -0.92, "iao_charge_in_the_clean_stack": -0.88}], "new_bonds_angstrom": {"Si45–H257": 1.72, "Al170–O196": 1.93, "Al175–H257": 1.64}, "broken_bonds_angstrom": {"Al175–O196": 2.95}, "largest_move_of_a_host_atom_angstrom": {"within 5 Å": 0.66, "beyond": 0.19}, "hirshfeld_spins": {"N126": 0.5, "N111": 0.29}, "hyperfine_couplings_MHz": [{"atom": "N126", "isotope": "N-14", "isotropic": 25.8, "principal_values": [-4.1, -3.8, 85.3]}, {"atom": "N111", "isotope": "N-14", "isotropic": 18.0, "principal_values": [-0.8, -0.6, 55.6]}, {"atom": "Si32", "isotope": "Si-29", "isotropic": 38.5, "principal_values": [37.9, 38.4, 39.2]}, {"atom": "H257", "isotope": "H-1", "isotropic": 17.7, "principal_values": [13.1, 14.1, 26.0]}], "localised_orbitals": [{"eV": 2.01, "spin": "down", "filling": 0.0, "share_on_the_near_atoms": 0.56, "largest_shares": {"N126": 0.46, "N111": 0.28}}], "included_correction_for_periodic_images_eV": -0.01, "near_atoms_angstrom": {"H257": [0.0, 0.0, 0.0], "Al175": [-0.85, -0.62, -1.26], "Si45": [-0.46, 1.04, 1.29], "N126": [0.57, 2.16, 0.23], "N118": [0.81, 0.31, 2.19], "N122": [-1.78, -0.21, 1.54], "O190": [-0.43, 0.92, -2.25], "O194": [0.56, -1.96, -1.47], "O212": [-2.37, 0.4, -1.0], "Al131": [0.78, 2.11, -1.68], "N85": [0.14, -2.52, 1.28], "N73": [2.52, -1.18, 0.58], "Si19": [2.41, 0.25, 1.54], "N103": [-1.75, -2.26, -0.69], "Si27": [-0.29, -3.0, -0.31], "Si9": [-1.23, -1.77, 2.13], "Si24": [-3.09, 0.11, 0.47], "Si32": [1.31, 3.6, 0.91], "O196": [-0.73, -1.1, -4.17], "N111": [-0.21, 4.32, 0.68], "Si10": [-1.43, 4.12, 1.95], "Si41": [-0.46, 4.94, -0.92], "Al144": [-2.47, -0.99, -4.43], "Al170": [0.0, -2.7, -4.96], "Al160": [-0.39, -0.19, -5.67]}}, "change of HSE06's formation energy in a cell of twice the area, eV": 0.01, "higher_forms_without_the_electronic_search": {"r²SCAN": [{"eV_higher": 0.4, "net_spin_moment_mu_B": 1, "new_bonds_angstrom": {"O196–H257": 0.98}, "broken_bonds_angstrom": {"Al160–O196": 3.15}}]}}, {"charge": "−1", "formation_energy_eV": {"HSE06": 2.6, "HISS": 3.13, "r²SCAN": 1.98}, "in_HSE06": {"net_spin_moment_mu_B": 0, "atoms": [{"atom": "H257", "bonds_angstrom": {"Al175": 1.603, "Si45": 1.755}, "bond_angles_degrees": [131.6], "iao_charge": -0.27}, {"atom": "Al175", "bonds_angstrom": {"H257": 1.603, "O212": 1.849, "O190": 1.899, "O194": 1.956, "N103": 1.958}, "iao_charge": 1.14, "iao_charge_in_the_clean_stack": 1.29}, {"atom": "O196", "bonds_angstrom": {"Al144": 1.765, "Al160": 1.782, "Al170": 1.928}, "bond_angles_degrees": [90.6, 92.1, 111.5], "iao_charge": -0.92, "iao_charge_in_the_clean_stack": -0.88}], "new_bonds_angstrom": {"Si45–H257": 1.75, "Al170–O196": 1.93, "Al175–H257": 1.6}, "broken_bonds_angstrom": {"Al175–O196": 2.98}, "largest_move_of_a_host_atom_angstrom": {"within 5 Å": 0.67, "beyond": 0.2}, "included_correction_for_periodic_images_eV": 0.1, "near_atoms_angstrom": {"H257": [-0.03, -0.09, 0.03], "Al175": [-0.85, -0.63, -1.24], "Si45": [-0.45, 1.06, 1.28], "N126": [0.7, 2.0, 0.31], "N118": [0.76, 0.28, 2.23], "N122": [-1.8, -0.19, 1.56], "O190": [-0.41, 0.93, -2.23], "O194": [0.55, -1.97, -1.49], "O212": [-2.37, 0.39, -1.0], "Al131": [0.79, 2.06, -1.52], "Si19": [2.33, 0.3, 1.51], "N73": [2.49, -1.17, 0.58], "N85": [0.12, -2.53, 1.28], "N103": [-1.75, -2.28, -0.7], "Si9": [-1.23, -1.75, 2.14], "Si27": [-0.29, -3.01, -0.31], "Si24": [-3.1, 0.12, 0.48], "O196": [-0.72, -1.1, -4.18], "Al144": [-2.46, -0.98, -4.42], "Al170": [0.0, -2.71, -4.97], "Al160": [-0.38, -0.19, -5.67]}}, "change of HSE06's formation energy in a cell of twice the area, eV": 0.02, "higher_forms_without_the_electronic_search": {"HSE06": [{"eV_higher": 0.13, "net_spin_moment_mu_B": 0, "new_bonds_angstrom": {"Al144–H257": 1.63, "Al170–O196": 1.86, "Al175–H257": 1.54}, "broken_bonds_angstrom": {"Al175–O196": 2.79}}], "r²SCAN": [{"eV_higher": 0.11, "net_spin_moment_mu_B": 0, "new_bonds_angstrom": {"Al144–H257": 1.62, "Al175–H257": 1.54}, "broken_bonds_angstrom": {"Al175–O196": 2.78}}, {"eV_higher": 0.19, "net_spin_moment_mu_B": 0, "new_bonds_angstrom": {"Al140–H257": 1.71, "Al160–H257": 1.68}, "broken_bonds_angstrom": {"Al140–O255": 2.61}}, {"eV_higher": 0.98, "net_spin_moment_mu_B": 0, "new_bonds_angstrom": {"Si25–O247": 1.76, "Al136–H257": 1.8, "Al171–H257": 1.85}, "broken_bonds_angstrom": {"N97–Al141": 2.88, "Al136–O247": 2.87}}, {"eV_higher": 1.2, "net_spin_moment_mu_B": 0, "new_bonds_angstrom": {"Al131–H257": 1.73, "Al142–H257": 1.73}}, {"eV_higher": 1.97, "net_spin_moment_mu_B": 0, "new_bonds_angstrom": {"O196–H257": 0.98}, "broken_bonds_angstrom": {"Al160–O196": 3.33}}]}}], "agreement_of_the_functionals": {"formation_energies_of_one_sign": "3 of 3"}, "run_times": ["r²SCAN relaxation in our DFT code (256 atoms): 40 s on 16 vCPUs (AMD EPYC).", "search of the defect's forms with the learned potential PET-MAD, 2 runs (257 atoms): 488 to 555 s each on 16 vCPUs (AMD EPYC).", "r²SCAN single point with a search for lower states in our DFT code (256 atoms): 75 s on 16 vCPUs (AMD EPYC).", "r²SCAN rough single points on the proposed forms in our DFT code, 6 runs (257 atoms): 87 to 105 s each on 16 vCPUs (AMD EPYC 9755, Intel Xeon 6975P-C).", "r²SCAN relaxation in our DFT code, 29 runs (256 to 257 atoms): 10 to 19 s each on one H100.", "relaxations with a learned potential, and not DFT, 5 runs (257 atoms): 11 to 23 s each on one shared H100.", "r²SCAN single point with a search for lower states in our DFT code, 4 runs (257 atoms): 10 to 13 s each on one H100.", "HSE06 relaxation in our DFT code (256 atoms): 243 s on 16 vCPUs (AMD EPYC).", "HSE06 single point with a search for lower states in our DFT code (256 atoms): 25 s on one H200.", "HSE06 relaxation in our DFT code, 9 runs (257 to 513 atoms): 15 to 54 s each on one H100.", "HSE06 single point with a search for lower states in our DFT code, 5 runs (257 atoms): 26 to 51 s each on one H100.", "HISS single point with a search for lower states in our DFT code, 3 runs (257 atoms): 42 s each on one H100.", "HISS single point with a search for lower states in our DFT code (256 atoms): 45 s on one H200.", "TASK single point with a search for lower states in our DFT code, 3 runs (257 atoms): 11 to 12 s each on one H100.", "TASK single point with a search for lower states in our DFT code (256 atoms): 76 s on 16 vCPUs (AMD EPYC).", "HSE06 relaxation in our DFT code (512 atoms): 19 s on one H200."]}